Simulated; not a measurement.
{"formula": "BiInSe3", "space_group": "R3m", "property": "phonon spectrum", "method": {"name": "harmonic phonons by finite displacements in r²SCAN+rVV10", "program": "The DFT code for the forces and phonopy 4.13 for the interpolation, with our own scripts for the force constants and sums", "known_error": "In our tests of r²SCAN on insulators without moments, the highest optical frequency at Γ, without any longitudinal shift, was typically 1.3% from the measured one (91 crystals) and the entropy at 298 K 1.2% (62), with nine in ten within about 6 and 4%, but one soft polar mode was 30% too low."}, "notes": ["The force constants are from frozen waves at 8 distinct wavevectors, on a superlattice that is at least 16 Å across.", "The LO–TO splitting is from Born charges and ε∞ found by perturbation theory with r²SCAN.", "The optical frequencies at Γ are without the shift of the longitudinal modes.", "The sums over the modes are given whether or not the crystal survives to each temperature, and leave out anharmonicity and thermal expansion.", "An instability between the calculated wavevectors could be missed, as could a weak one to a uniform strain.", "The Debye temperature is that of a Debye spectrum with the same mean frequency, and can lie far from the usual one, which rests on the sound waves.", "The dispersion's lines are in the reciprocal axes of the conventional cell, and run from Γ up to the wave that doubles the primitive cell. A point with * is interpolated, which is least sure for the lowest branches, and can make a real mode imaginary. At ζ = 0 the longitudinal modes have their shift for that direction.", "Wavevectors q are in the reciprocal axes of the conventional cell.", "The vibrations are calculated without spin–orbit coupling, which can shift them with such heavy atoms.", "The remaining notes are on the crystal's structure and ground state.", "The ground state's two gaps alone don't show whether spin–orbit coupling has inverted the bands.", "Without spin–orbit coupling, the gap in r²SCAN+rVV10 of a compound of Pb, Bi or Po can be far wider than the real one, as it is in PbTe and Bi₂Te₃.", "With spin–orbit coupling a gap in r²SCAN+rVV10 is usually too narrow, unless the bands are inverted, so it needn't be nearer the real one than the gap without."], "values": {"has_imaginary_modes": false, "highest_frequency_cm-1": 199, "optical_frequencies_at_gamma_cm-1": [39, 39, 76, 76, 80, 139, 139, 155, 162, 162, 183, 195], "highest_longitudinal_frequency_at_gamma_cm-1": 199, "frequencies_at_zone_boundary_cm-1": {"q = (0, 0, 3/2)": [16, 16, 28, 34, 34, 74, 74, 75, 140, 140, 162, 162, 165, 192, 199], "q = (1/2, 0, 1/2)": [43, 49, 58, 59, 76, 89, 90, 119, 132, 134, 155, 169, 169, 185, 187], "q = (0, 1/2, 1)": [44, 49, 54, 59, 77, 89, 89, 119, 132, 135, 156, 169, 172, 184, 187]}, "dispersion_cm-1": {"(ζ, 0, 0)": {"ζ = 0": [0, 0, 0, 39, 40, 76, 80, 116, 139, 148, 155, 162, 183, 195, 195], "ζ = 3/8*": [44, 49, 50, 54, 72, 87, 89, 113, 134, 136, 155, 168, 171, 177, 194], "ζ = 3/4": [39, 40, 48, 52, 63, 83, 84, 107, 135, 136, 161, 165, 171, 176, 197], "ζ = 9/8*": [21, 25, 41, 42, 52, 75, 78, 114, 129, 136, 162, 163, 175, 187, 193], "ζ = 3/2": [44, 49, 54, 59, 77, 89, 89, 119, 132, 135, 156, 169, 172, 184, 187]}, "(ζ, ζ, 0)": {"ζ = 0": [0, 0, 0, 39, 40, 76, 80, 116, 139, 148, 155, 162, 183, 195, 195], "ζ = 1/6*": [39, 48, 52, 61, 65, 82, 99, 104, 124, 142, 155, 170, 170, 174, 194], "ζ = 1/4": [45, 51, 63, 68, 73, 86, 103, 118, 124, 143, 154, 162, 170, 179, 188], "ζ = 1/3*": [48, 54, 65, 66, 76, 91, 111, 117, 129, 144, 153, 158, 172, 179, 187], "ζ = 1/2": [44, 49, 54, 59, 77, 89, 89, 119, 132, 135, 156, 169, 172, 184, 187]}, "(0, 0, ζ)": {"ζ = 0": [0, 0, 0, 39, 39, 76, 76, 81, 139, 139, 162, 162, 164, 192, 199], "ζ = 3/8*": [3, 3, 10, 39, 39, 76, 76, 80, 139, 139, 162, 162, 164, 192, 199], "ζ = 3/4*": [8, 8, 19, 37, 37, 75, 75, 78, 139, 139, 162, 162, 164, 192, 199], "ζ = 9/8*": [14, 14, 25, 35, 35, 75, 75, 76, 140, 140, 162, 162, 165, 192, 199], "ζ = 3/2": [16, 16, 28, 34, 34, 74, 74, 75, 140, 140, 162, 162, 165, 192, 199]}}, "density_of_states": {"bin_width_cm-1": 10, "percent_of_modes": [0, 0, 1, 2, 9, 10, 6, 6, 7, 2, 5, 4, 4, 6, 3, 6, 8, 10, 5, 4]}, "mean_frequency_cm-1": 113, "mean_frequency_by_element_cm-1": {"Bi": 77, "In": 103, "Se": 128}, "debye_temperature_of_the_mean_frequency_K": 216, "widest_gap_cm-1": 0, "zero_point_energy_meV_per_atom": 20.9, "vibrational_free_energy_meV_per_atom": {"50 K": 19, "100 K": 12, "200 K": -16, "298 K": -56, "600 K": -223, "1000 K": -504}, "vibrational_entropy_J_per_K_mol_atoms": {"50 K": 7.9, "100 K": 19.1, "200 K": 34.2, "298 K": 43.8, "600 K": 60.9, "1000 K": 73.6}, "isochoric_heat_capacity_J_per_K_mol_atoms": {"50 K": 12.1, "100 K": 19.7, "200 K": 23.4, "298 K": 24.2, "600 K": 24.8, "1000 K": 24.9}, "isochoric_specific_heat_at_298_K_J_per_g_K": 0.216, "mean_on_site_force_constant_N_per_m": {"Bi": 97, "In": 93, "Se": 85}, "rms_displacement_along_one_axis_at_298_K_Å": {"Bi": 0.115, "In": 0.128, "Se": 0.115}, "rms_displacement_along_one_axis_at_0_K_Å": {"Bi": 0.037, "In": 0.045, "Se": 0.046}, "rms_displacement_by_axis_at_298_K_Å": {"Bi": {"c": 0.134, "perpendicular to c": 0.104}, "In": {"c": 0.146, "perpendicular to c": 0.117}, "Se": {"c": 0.121, "perpendicular to c": 0.112}}}, "structure": {"cell": {"a": 4.046, "c": 28.743}, "sites": [["Bi", "3a", 0, 0, 0], ["In", "3a", 0, 0, 0.2021], ["Se", "3a", 0, 0, 0.3886], ["Se", "3a", 0, 0, 0.5968], ["Se", "3a", 0, 0, 0.8232]], "relaxed_in": "r²SCAN+rVV10", "starting_structure": "a calculated one from the Materials Project"}, "ground_state": {"method": "r²SCAN+rVV10", "program": "dft", "energy_above_hull_meV_per_atom": 4, "magnetic_order": "none"}, "notes_on_the_results": {"notes": ["The zone's boundary is listed only where a wave doubles the cell. The softest mode there has 45% of its kinetic energy on Bi, 37% on Se and 18% on In, and moves the atoms mostly perpendicular to c. Bi moves furthest.", "The spectrum has no gap wider than 6 cm⁻¹."]}, "run_times": {"this_property": ["r²SCAN+rVV10 single point, 11 runs (5 atoms, 256 k-points): 19 to 35 s each on 4 vCPUs (AMD EPYC), summing to 5.4 min.", "r²SCAN+rVV10 single point, 61 runs: from 14 s (10 atoms, 128 k-points) to 39 s (20 atoms, 64 k-points) on 16 vCPUs (AMD EPYC), summing to 27 min.", "r²SCAN DFPT permittivity and Born charges with their ground state (5 atoms, 200 k-points, further k-points of its own for the field's response): 19 s on 16 vCPUs (AMD EPYC).", "phonopy, phonon spectrum and thermal properties from given force constants (5 atoms): 2 s on 4 vCPUs (AMD EPYC).", "phonopy, phonon density of states from given force constants (5 atoms): 2 s on 4 vCPUs (AMD EPYC).", "phonopy, phonon dispersion from given force constants (5 atoms): 2 s on 4 vCPUs (AMD EPYC).", "Together these used 7.7 vCPU-hours."]}}